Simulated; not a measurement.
{"formula": "Cr2VSe4", "space_group": "C2/m", "property": "orbital make-up of the electronic states", "method": {"name": "r²SCAN, with Löwdin's projections of the states", "program": "our DFT code", "known_error": "In our tests on 61 crystals, our DFT code and VASP agreed within 0.05 eV on a centre and 1 point on a share nine times in ten, but another choice of orbitals often changes a share by 10 to 60% of itself, and typically moves a centre by 0.1 eV, or by 0.3 for an early metal's d and 0.7 for a metal's p."}, "notes": ["Our DFT code projects the states on free atoms' orbitals, made orthogonal by Löwdin's method, and our own script averages over energy, so counts and shares are approximate.", "A shell's centre is the mean energy of the middle 80% of its filled states, over all its element's atoms, and its marks are the means around their 10% and 90% points. Its count includes its share of the bonds, so a formally empty shell has one too.", "Energies are from the valence-band top, and states are counted down to −17 eV. A shell may have gaps between its marks, so its centre is a mean and needn't be a level. Weight in a distant band can pull a mark far out, and the centre too.", "The shares of the highest filled and the lowest empty state are means over any states that are degenerate with them. Those within 0.3 eV can differ, since a flatter band nearby can outweigh that state.", "The rest of the states lies in shells that aren't named, such as most elements' outer s, or in no orbital, as between the atoms. Most metals' empty p shells aren't projected on, so their neighbours' counts and shares take in part of that weight.", "These states are calculated without spin–orbit coupling, which would split Se 4p.", "The remaining notes are on the crystal's structure and ground state.", "r²SCAN can choose the wrong magnetic order, or give one to a crystal that really has none."], "caution": "The crystal's structure or ground state is in some doubt; see the notes after the results.", "values": {"filled_shells": {"Cr 3d": {"electrons_per_atom": 4.8, "centre_eV": -2.64, "lower_mark_eV": -5.2, "upper_mark_eV": -1.3}, "V 3d": {"electrons_per_atom": 3.8, "centre_eV": -1.42, "lower_mark_eV": -4.3, "upper_mark_eV": -0.3}, "Se 4p": {"electrons_per_atom": 4.6, "centre_eV": -3.53, "lower_mark_eV": -5.5, "upper_mark_eV": -1.4}}, "shares_within_0.3_eV_of_the_valence_band_top_percent": {"V 3d": 60, "Se 4p": 29, "Cr 3d": 10, "the rest": 2}, "shares_within_0.3_eV_of_the_conduction_band_bottom_percent": {"Cr 3d": 56, "Se 4p": 22, "V 3d": 15, "the rest": 7}, "shares_of_the_highest_filled_state_percent": {"V 3d": 61, "Se 4p": 34, "Cr 3d": 4, "the rest": 1}, "shares_of_the_lowest_empty_state_percent": {"Cr 3d": 63, "Se 4p": 23, "V 3d": 7, "the rest": 7}}, "structure": {"cell": {"a": 13.459, "b": 3.613, "c": 6.381, "beta": 117.82}, "sites": [["Cr", "4i", 0.2546, 0, 0.271], ["V", "2a", 0, 0, 0], ["Se", "4i", 0.1268, 0, 0.4579], ["Se", "4i", 0.367, 0, 0.0338]], "relaxed_in": "r²SCAN", "starting_structure": "a calculated one from the Open Quantum Materials Database"}, "ground_state": {"method": "r²SCAN", "program": "our DFT code", "energy_above_hull_meV_per_atom": 0, "magnetic_order": "antiferromagnetic"}, "notes_on_the_results": {"notes": ["The remaining notes are on the crystal's structure and ground state.", "In its magnetic order, a distortion strains the crystal by up to 0.3% and shifts atoms by up to 0.03 Å, which is averaged out in the structure that is given.", "Without a U, the gap in r²SCAN of a compound with moments on an open d shell can be several times too narrow."]}, "run_times": {"this_property": ["Our DFT code, r²SCAN single point with density of states (14 atoms, 5×5×5 k-mesh, 800-point k-mesh for the density of states, spin-polarised): 85 s on 16 vCPUs (AMD EPYC)."]}}